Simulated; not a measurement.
{"formula": "Ti6MnFe", "space_group": "I4/mmm", "property": "magnetic moments under pressure", "method": {"name": "r²SCAN, from cells of slightly less and more volume with the shape and atoms relaxed, at 0 K", "program": "dft", "known_error": "In our tests of r²SCAN on three strongly magnetic metals, the net moment's fall with pressure was within 12% of the measured one in two of them, but three times too small in YFe₂, and in 29 crystals whose d ln m/d ln V was 1 or more, another meta-GGA found no magnetic order in half, and typically differed by a factor of two in the rest."}, "notes": ["The remaining notes are on the crystal's structure and ground state.", "r²SCAN puts the magnetic metals Cr, Fe and Co too low in energy beside many of their compounds, so one that has been made can seem unstable, most of all where that element is among its competing phases.", "r²SCAN can give a metal moments that are too large, or that the real one lacks, and can choose the wrong order."], "structure": {"cell": {"a": 4.229, "c": 13.537}, "sites": [["Ti", "4e", 0, 0, 0.2481], ["Ti", "8g", 0, 0.5, 0.1061], ["Mn", "2a", 0, 0, 0], ["Fe", "2b", 0, 0, 0.5]], "relaxed_in": "r²SCAN", "starting_structure": "a calculated one from the Alexandria database"}, "values": {"log_moment_slope_with_log_volume": 4.37, "hydrostatic_bulk_modulus_GPa": 130}, "ground_state": {"method": "r²SCAN", "program": "dft", "energy_above_hull_meV_per_atom": 51, "magnetic_order": "antiferromagnetic"}, "notes_on_the_results": {"notes": ["With 2% less and more volume (steps of 0.02 in ln V), and the shape and atoms relaxed, in the same magnetic order, the pressure changes by +2.68 and −2.51 GPa, which is a bulk modulus of 130 GPa. Each 1% of volume changes a by 0.27% and c by 0.47%.", "The integral of the spin density's size, which is 0.33 μB per atom, changes by −9.30% when squeezed and by +8.19% when stretched, so d ln m/d ln V is 4.37."]}, "run_times": {"this_property": ["r²SCAN relaxation in a fixed cell, 9 runs (16 atoms, 432 k-points, spin-polarised): from 2.5 min (3 steps) to 5.7 min (4 steps) on 16 vCPUs, summing to 32 min."]}}